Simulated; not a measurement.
{"formula": "CeNbO4", "space_group": "C2/c", "property": "lattice thermal conductivity", "of": {"temperature_K": 300}, "method": {"name": "the phonons' Boltzmann equation with three-phonon, four-phonon and isotope scattering but none by spins, and wave-like tunnelling between branches, on forces from r²SCAN+U", "program": "The DFT code, phono3py 4.13 and FourPhonon 1.3, with our own scripts for the force constants", "known_error": "In our test of r²SCAN near 300 K on 44 crystals that are bonded in three dimensions, it lay typically 13% above single crystals' measured values and 50% above polycrystals', and one in ten was off by a factor of 2. None of those was a metal or a magnet, or held hydrogen."}, "notes": ["The conductivity is a mean over directions, for the perfect lattice as it is at 0 K, whether or not that survives to this temperature.", "The force constants were fitted to the forces in 118 randomly displaced supercells, with Born charges found by perturbation theory with PBEsol+U, on the crystal as relaxed in that, with a U of 4 eV on Ce.", "The forces are those of the ferromagnetic state that was calculated, at 0 K. Heat that the spins carry is left out, and so is their scattering of phonons. That scattering would lower the lattice's part, above all where the spins are disordered. In our test at 300 K, MnF₂, MnO and MnTe, and NiO and Fe₂O₃ with a U, came out at 0.7 to 1.4 times their measured conductivities, but Cr₂O₃ at 3.4 times.", "The strongest bonds set the cubic forces' share, which says little of a loosely held atom.", "The carriers' medians are weighted by the heat that each mode carries, and that of the free path needn't be the product of the other two. These medians follow whichever modes still carry the heat, so more scattering can raise them.", "Branches are counted from the lowest at each wavevector.", "The phonons' mesh has 770 wavevectors, and a listed mode's share of the heat is that of all its equivalent wavevectors together. The modes nearest Γ also stand for the longer waves that the mesh misses, so their shares, and those of the lowest frequencies, depend on the mesh. The four-phonon rates are sampled at random, so the lifetime and share of a mode that is scattered mostly that way can be far off.", "Tunnelling between branches is in the conductivity, and is left out of the shares of the heat and of the medians.", "An element's sites are numbered in the order in which the structure lists them.", "The heat capacity and the diffusivity too are the vibrations' alone.", "Wavevectors q are in the reciprocal axes of the conventional cell.", "The remaining notes are on the crystal's structure and ground state.", "In our tests on UO₂, CeO₂ and CeF₃, the gap in r²SCAN+U was about 1 to 3 eV too narrow (against the measured gaps in Chen and Kaltsoyannis, J. Phys. Chem. C 126, 11426, 2022; Lukens et al., Chemical Science, 2023; and Itoh et al., Journal of Luminescence, 2009).", "r²SCAN+U can choose the wrong magnetic order, or give one to a crystal that really has none."], "caution": "The crystal's structure or ground state is in some doubt; see the notes after the results.", "values": {"conductivity_W_per_m_K": 3.1, "conductivity_by_axis_W_per_m_K": {"a": 3.1, "b": 2.5, "c": 3.4}, "principal_conductivities_W_per_m_K": [2.5, 3.1, 3.5], "isotopically_pure_conductivity_W_per_m_K": 3.1, "conductivity_in_100_nm_grains_W_per_m_K": 2.5, "conductivity_by_axis_within_one_100_nm_grain_W_per_m_K": {"a": 2.6, "b": 2.1, "c": 2.8}, "frequency_below_which_heat_is_carried_in_100_nm_grains_cm-1": {"50%": 83, "90%": 368}, "percent_of_heat_by_the_lowest_three_branches_in_100_nm_grains": 56, "lattice_thermal_diffusivity_mm2_per_s": 1.3, "isochoric_heat_capacity_MJ_per_m3_K": 2.37, "heat_carriers": {"median_free_path_nm": 9.7, "median_speed_km_per_s": 2.8, "median_lifetime_ps": 3.5, "percent_of_heat_capacity_that_carries_half_the_heat": 1.3}, "frequency_below_which_heat_is_carried_cm-1": {"50%": 66, "90%": 344}, "percent_of_heat_by_frequency_cm-1": {"0 to 50": 34, "50 to 100": 31, "100 to 150": 11, "150 to 200": 6, "200 to 250": 3, "250 to 300": 2, "300 to 350": 3, "350 to 400": 3, "400 to 450": 2, "over 450": 4}, "percent_of_heat_by_branch": {"1": 15, "2": 27, "3": 23, "4": 3, "5": 2, "6": 2, "7 to 36": 27}, "modes_that_carry_the_most_heat": [{"branch": 3, "at": "q = (1/7, 0, 0)", "equivalent_wavevectors": 2, "frequency_cm-1": 54, "speed_km_per_s": 6.1, "lifetime_ps": 17, "percent_of_heat": 3.1}, {"branch": 3, "at": "q = (0, 0, 1/11)", "equivalent_wavevectors": 2, "frequency_cm-1": 48, "speed_km_per_s": 5.9, "lifetime_ps": 16, "percent_of_heat": 2.9}, {"branch": 2, "at": "q = (1/7, 0, −1/11)", "equivalent_wavevectors": 2, "frequency_cm-1": 24, "speed_km_per_s": 3.8, "lifetime_ps": 41, "percent_of_heat": 2.7}, {"branch": 3, "at": "q = (0, 1/5, 0)", "equivalent_wavevectors": 2, "frequency_cm-1": 32, "speed_km_per_s": 5.4, "lifetime_ps": 24, "percent_of_heat": 2.6}, {"branch": 3, "at": "q = (1/7, 1/5, 0)", "equivalent_wavevectors": 4, "frequency_cm-1": 60, "speed_km_per_s": 5.6, "lifetime_ps": 9.6, "percent_of_heat": 2.4}, {"branch": 3, "at": "q = (0, 1/5, 1/11)", "equivalent_wavevectors": 4, "frequency_cm-1": 56, "speed_km_per_s": 5.5, "lifetime_ps": 9.0, "percent_of_heat": 2.2}, {"branch": 1, "at": "q = (0, 0, 1/11)", "equivalent_wavevectors": 2, "frequency_cm-1": 20, "speed_km_per_s": 4.3, "lifetime_ps": 22, "percent_of_heat": 2.1}, {"branch": 2, "at": "q = (1/7, 1/5, −1/11)", "equivalent_wavevectors": 4, "frequency_cm-1": 29, "speed_km_per_s": 3.3, "lifetime_ps": 25, "percent_of_heat": 2.0}], "heat_capacity_weighted_anharmonic_linewidth_percent_of_frequency": 3.4, "cubic_forces_at_classical_thermal_displacements_percent_of_harmonic": 15, "four_phonon_percent_of_heat_carrying_phonons_scattering": 15, "tunnelling_percent_of_conductivity": 14}, "structure": {"cell": {"a": 7.322, "b": 11.452, "c": 5.206, "beta": 131.24}, "sites": [["Ce", "4e", 0, 0.1292, 0.25], ["Nb", "4e", 0, 0.6055, 0.25], ["O", "8f", 0.1519, 0.2946, 0.6617], ["O", "8f", 0.2388, 0.4666, 0.1856]], "relaxed_in": "r²SCAN+U (U = 1 eV on Ce)", "starting_structure": "a measured one from the Crystallography Open Database"}, "ground_state": {"method": "r²SCAN+U", "program": "dft", "energy_above_hull_meV_per_atom": 0, "magnetic_order": "ferromagnetic", "kind_of_order_is_decided_in_this_method": false}, "notes_on_the_results": {"notes": ["The direction of the lowest principal value lies along b.", "The conductivity would be 17% higher without four-phonon scattering, and 1% lower in the relaxation-time approximation.", "Our own correction for the longest sound waves, which phono3py's mesh samples poorly, gives 11% of the conductivity.", "The grains' walls are taken to scatter every phonon. The conductivity in grains includes 0.44 W/(m K) of tunnelling, which was calculated again with the walls' scattering added to the modes' widths. The values by axis within one grain include tunnelling.", "Tunnelling isn't calculated again for the mean values without four-phonon scattering and with one isotope of each element, but is held at 0.44 W/(m K).", "By the fitted force constants, the lowest optical mode at Γ is 102 cm⁻¹, with 84% of its kinetic energy on O (73% on O2 and 11% on O1); and the lowest mode of the waves that double the cell, at q = (1/2, 1/2, 0), is 54 cm⁻¹, with 47% of its kinetic energy on Ce, 28% on Nb and 24% on O (18% on O2). A mode can be low because its atoms are heavy, so these shares needn't show which atom is held most loosely.", "A separate calculation of its harmonic spectrum, by frozen waves, found no imaginary mode at its own wavevectors.", "The remaining notes are on the crystal's structure and ground state.", "The magnetic order is undecided, since the lowest states are too close to rank with confidence.", "The gap depends on the order: in r²SCAN+U and on the same k-points, another state, with opposed spins and no net moment, has a gap that is 0.08 eV wider."]}, "run_times": {"this_property": ["Drawing of randomly displaced supercells: 2 s on 4 vCPUs (AMD EPYC).", "r²SCAN+U single point, 118 runs (spin-polarised): from 3.5 min (36 atoms, 12 k-points) to 52 min (60 atoms, 12 k-points) on 16 vCPUs (AMD EPYC), summing to 38 h.", "r²SCAN+U single point, 4 runs (60 atoms, spin-polarised): from 28 min (24 k-points) to 36 min (16 k-points) on 32 vCPUs (AMD EPYC), summing to 2.1 h.", "r²SCAN+U single point, with its SCF unconverged, 4 runs (60 atoms, spin-polarised): from 13 min to 17 min (both of those: 16 k-points) on 16 vCPUs (AMD EPYC), summing to 64 min.", "PBEsol+U single point, 5 runs (12 atoms, spin-polarised): from 13 s (32 k-points, light settings) to 71 s (224 k-points) on 4 vCPUs (AMD EPYC), summing to 2.5 min.", "PBEsol+U search for the lowest filling of the orbitals, 2 runs (12 atoms, 16 k-points, spin-polarised, light settings): 10 to 21 s each on 4 vCPUs (AMD EPYC).", "PBEsol+U relaxation (12 atoms, 60 k-points, spin-polarised, 9 steps): 46 s on 16 vCPUs (AMD EPYC).", "PBEsol+U single point with band energies (12 atoms, 224 k-points, bands at 110 k-points, spin-polarised): 22 s on 16 vCPUs (AMD EPYC).", "PBEsol+U single point with band energies (12 atoms, 224 k-points, bands at 10 k-points, spin-polarised): 59 s on 4 vCPUs (AMD EPYC).", "PBEsol+U DFPT permittivity and Born charges with their ground state (12 atoms, 90 k-points, 144-point k-mesh for the field's response in a reduced basis, 400-point k-mesh for the sum of the electric susceptibility, spin-polarised): 3.6 min on 16 vCPUs (AMD EPYC).", "phono3py and FourPhonon, phonon Boltzmann transport with three-phonon scattering and randomly sampled four-phonon processes, after a fit of force constants to given forces (12 atoms, 770 three-phonon q-points): 6.7 min on 16 vCPUs (AMD EPYC).", "Together these used 699 vCPU-hours."]}}